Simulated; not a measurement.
{"formula": "La2Pd4CuAl3", "space_group": "P-4m2", "property": "Bader charges", "method": {"name": "r²SCAN, with Bader's analysis of the density", "program": "our DFT code", "known_error": "In our tests on over 100 crystals, our DFT code's and VASP's mean charges of an element differed by 0.01 e in the median, and by about 0.3 e at most, in perchlorates, where our DFT code's match a calculation with all the electrons."}, "notes": ["Sites are numbered by element in the order of the structure's list, and are given only where an element's atoms differ by 0.05 e or more.", "A Bader charge is not an oxidation state: in a salt it's usually smaller, and in an alloy it also counts how the atoms share the space.", "Our own script averages the atoms' charges, and gives any maximum of the density on a bond between two like atoms of a non-metal or metalloid to those atoms.", "Electrons between the atoms, as in an electride, count as an atom's unless the density has a maximum there."], "values": {"mean_charges_e": {"La": 1.58, "Pd": -1.81, "Cu": -0.14, "Al": 1.4}, "charges_of_unlike_sites_e": {"Pd1": -1.73, "Pd2": -1.75, "Pd3": -1.87, "Al1": 1.22, "Al2": 1.49}, "mean_basin_volumes_Å3": {"La": 22.0, "Pd": 26.3, "Cu": 15.4, "Al": 9.9}}, "structure": {"cell": {"a": 4.359, "c": 10.226}, "sites": [["La", "2g", 0, 0.5, 0.255], ["Pd", "1a", 0, 0, 0], ["Pd", "1b", 0.5, 0.5, 0], ["Pd", "2g", 0, 0.5, 0.633], ["Cu", "1c", 0.5, 0.5, 0.5], ["Al", "1d", 0, 0, 0.5], ["Al", "2g", 0, 0.5, 0.8801]], "relaxed_in": "r²SCAN", "starting_structure": "a calculated one from the Alexandria database"}, "ground_state": {"method": "r²SCAN", "program": "our DFT code", "energy_above_hull_meV_per_atom": 36, "magnetic_order": "none"}, "run_times": {"this_property": ["Our DFT code, r²SCAN single point with Bader charges (10 atoms, 432 k-points): 44 s on 4 vCPUs (AMD EPYC)."]}}